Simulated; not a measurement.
{"formula": "CaCO3", "space_group": "Pnma", "property": "point defect", "of": {"defect": "Ni on Ca's site"}, "method": {"name": "r²SCAN supercell at one k-point, searched from several starting structures in PBEsol, corrected for its size, and set against HSE06's band edges", "program": "VASP 6.6.1, with our DFT code for the band edges and the permittivity, and pydefect 0.10.1 for the correction", "known_error": "Twenty-nine levels of Ti to Cu, nearly all in tetrahedral semiconductors, were 0.2 eV from measured ones on average, but both in gaps of over 3.5 eV were 0.8 too high; formation energies were 0.5 eV off for Schottky and Frenkel pairs, nearly all in halides, and a like calculation of neutral oxygen vacancies was 0.8 eV off."}, "notes": ["Charges from +2 to −4 were calculated, in a supercell of 80 atoms whose images lie 9.9 Å apart. There, at one mean-value k-point, away from Γ, VASP relaxed 38 defect structures with PBEsol, and then, with r²SCAN, the best at each charge that the defect held. A relaxation stops, often at its first step in the second functional, once it is predicted to gain under 4 meV more in the first or 8 meV in the second, and that gain is counted. One that runs out of steps may have up to 50 meV left. The size correction (after Kumagai and Oba) uses a static permittivity of 6.9 to 12.1 by axis.", "An electron that might trap itself beside it wasn't sought. Only the nearest neighbours are listed, so longer bonds may be left out.", "The remaining notes are on the crystal's structure and ground state.", "The gap in r²SCAN is typically 20 to 30% too narrow, by our tests."], "caution": "Some of these results are doubtful; see the notes after them.", "values": {"stable_charges": null, "transition_levels": null, "formation_energy_with_fermi_level_at_valence_band_top_eV": null, "formation_energy_with_fermi_level_in_mid_gap_eV": null}, "structure": {"cell": {"a": 5.694, "b": 4.956, "c": 7.945}, "sites": [["Ca", "4c", 0.2404, 0.25, 0.0848], ["C", "4c", 0.0866, 0.25, 0.7377], ["O", "4c", 0.0972, 0.25, 0.5769], ["O", "8d", 0.0884, 0.0258, 0.8195]], "relaxed_in": "r²SCAN", "starting_structure": "a measured one from the Crystallography Open Database"}, "ground_state": {"method": "r²SCAN", "program": "our DFT code", "energy_above_hull_meV_per_atom": 0, "magnetic_order": "none"}, "notes_on_the_results": {"notes": ["The band edges are HSE06's, by our DFT code, 6.2 eV apart. Aligned by the mean electrostatic potential, HSE06's valence-band top lies 0.87 eV below r²SCAN's, and its conduction-band bottom 0.48 eV above r²SCAN's, whose gap is 4.86 eV with the supercell's settings. Unless it is said below, a deep level stays put while those edges move, so its depth changes by that edge's shift.", "The defect's levels aren't settled, since at a charge of −2 and −4 a run didn't finish or didn't settle.", "The study goes on without counting those runs of the defect, so none of the numbers below is settled. As the Fermi level rises through the gap, the defect's charge goes from +1 to 0, then −1, then −3, then −4. (+1/0) lies 0.95 eV above the valence-band top and 5.26 eV below the conduction-band bottom. (0/−1) lies 3.81 eV above the valence-band top and 2.41 eV below the conduction-band bottom. (−1/−3) lies 4.93 eV above the valence-band top and 1.28 eV below the conduction-band bottom. It takes more than one electron at once (negative U), and there the charge −2 lies 0.64 eV higher. (−3/−4) lies 6.05 eV above the valence-band top and 0.17 eV below the conduction-band bottom.", "At a charge of 0, with two unpaired electrons and 87% of the atoms' spin on one Ni, it has 6 O at 2.08 to 2.61 Å and 3 C at 2.62 to 2.86 Å, where Ca had 9 O at 2.40 to 2.65 Å and 3 C at 2.89 to 2.93 Å (of which 3 O are now 2.73 to 2.92 Å away). At a charge of −1, with one unpaired electron and 90% of the atoms' spin on one Ni, it has 4 O at 2.05 Å and 2 C at 2.87 Å, where Ca had 9 O at 2.40 to 2.65 Å and 3 C at 2.89 to 2.93 Å (of which 1 C is now 3.98 Å away and 5 O are now 3.15 to 3.58 Å away), and lies 1.1 Å off the site. At a charge of +1, with one unpaired electron and 79% of the atoms' spin on one Ni, it has 7 O at 1.88 to 2.72 Å and 3 C at 2.62 to 2.92 Å, where Ca had 9 O at 2.40 to 2.65 Å and 3 C at 2.89 to 2.93 Å (of which 2 O are now 3.13 Å away), and lies 0.4 Å off the site, and 2 O atoms have moved 0.9 to 1.0 Å off their sites. At a charge of −3, with one unpaired electron and 90% of the atoms' spin on one Ni, it has 4 O at 1.99 to 2.10 Å and 2 C at 2.80 to 2.95 Å, where Ca had 9 O at 2.40 to 2.65 Å and 3 C at 2.89 to 2.93 Å (of which 1 C is now 4.09 Å away and 5 O are now 3.10 to 3.76 Å away), and lies 1.2 Å off the site. At a charge of −4, with two unpaired electrons and 84% of the atoms' spin on one Ni, it has 4 O at 1.91 to 2.07 Å and 2 C at 2.88 Å, where Ca had 9 O at 2.40 to 2.65 Å and 3 C at 2.89 to 2.93 Å (of which 1 C is now 3.99 Å away and 5 O are now 3.15 to 3.65 Å away), and lies 1.2 Å off the site.", "Formation energy, not settled: 1.66 eV with the Fermi level in mid-gap (0.71 eV at the valence-band top and −3.48 eV at the conduction-band bottom), under the conditions of growth that favour the defect most, with chemical potentials, counted from the elements at 0 K, of 0.00 eV for Ni and −5.12 eV for Ca, in equilibrium with solid NiCO₃ from the Materials Project. Where the energy is below zero, the defect would form until it had moved the Fermi level.", "At a charge of −1 the defect can capture a hole from the valence-band top, which frees 3.81 eV. Its luminescence isn't settled, since its levels aren't, so these numbers are only for information. The atoms then move, by 11.0 amu^½ Å in mass-weighted distance, and give 1.33 eV to phonons, so the emission peaks at 2.48 eV. Of that relaxation, 0.51 eV is the correction for the cell's size, mostly for the ions' polarisation beyond it. The motion and its forces are only those within the cell. By the forces that set off that motion, the phonons' mean energy is 70 meV, and so the Huang–Rhys factor is 19. That makes the band 0.72 eV wide at half its height in the cold, and 0.77 eV at 300 K. The two states' parabolas cross 1.2 eV up, which is the classical barrier to capture without light. Any error in HSE06's gap passes into these energies.", "At a charge of −2 and −4 at least one starting structure didn't settle, or rearranged the whole cell, and is left out. Where Ni has a partly filled d or f shell, its levels are less sure, since r²SCAN misplaces such a shell. The spin isn't settled, since with no unpaired electrons the charge of −4 lies only about 0.10 eV higher than with two. That near the conduction-band bottom, and at so high a charge, (−3/−4) may not lie in the gap at all, given the error of the correction for the cell's size."]}, "run_times": {"this_property": ["Our DFT code, r²SCAN single point (20 atoms, 54 k-points): 15 s on 4 vCPUs (Intel Xeon).", "Our DFT code, HSE06 single point with band energies (20 atoms, 24 k-points, bands at 1 k-point): 47 s on 16 vCPUs (Intel Xeon).", "Our DFT code, r²SCAN single point with band energies (20 atoms, 90 k-points, bands at 4 k-points): 27 s on 4 vCPUs (Intel Xeon).", "Our DFT code, r²SCAN DFPT Γ-point phonons, permittivity and Born charges with their ground state (20 atoms, 54 k-points, further k-points of its own for the field's response): 48 s on 16 vCPUs (Intel Xeon).", "pydefect, finite-size charge corrections, 39 runs: 2 to 4 s each on 4 vCPUs, summing to 1.7 min.", "Its runs, timed or not, include those on the perfect crystal, and any on an element, but not those behind its hull of competing phases."]}}